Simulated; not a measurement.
{"series": "Core levels after adsorption of oxidants on bare NiSi(010), in the setting Pnma, whose b is the shortest axis", "what_changes": "the oxidant", "about": "These values are gathered from the members' own records, and the series may have further members that aren't given here. A pair of members is compared in the methods that have both. The methods disagree on it if two put it in opposite orders, each by more than any stated margin, and it's otherwise too close to tell if one is within that margin. Signs are counted likewise. A percentage is null where the mean size is within the margin. Agreement between methods doesn't show that they're right.", "quantities": [{"quantity": "O 1s binding energy from the Fermi level, in eV", "methods_and_checks": ["Plane-wave PAW DFT in VASP 6.6.1, as the difference of total energies with and without a core hole, corrected on a surface for the hole's periodic images. Each functional takes the same structure, which r²SCAN+rVV10 in our DFT code relaxed, mostly from a learned potential's proposal. Each element's binding energies are tied to one measured line, so the functionals' agreement on their size shows little, and it's their changes between members that test them. The runs have a frozen core, and on our test molecules r²SCAN's 2p shifts of Al, Si, P and S were on average 6 to 7% larger than all-electron PySCF's, by up to 0.6 eV, and some metals' were off by as large a share or more. A small shift whose initial- and final-state parts nearly cancel can be off by a larger one. A member with unlike atoms of an element gives the sort that its note names. Unless the quantity names an element, that atom can be of another element from one member to the next, as the one that binds comes first. Outside metals each face has its own zero, its vacuum level, so a change of binding energy between faces includes that of their potentials, and spectra wouldn't show it as it stands. Members can differ in their site and coverage, and their own records have the known errors."], "members": [{"member": "H2O", "note": "1s of O in H2O, bonded to 2 H, and to Si of the surface; its sort is unchecked against measurements", "r²SCAN": 534.27, "RPBE": 534.16, "PBEsol": 534.18}, {"member": "H2O2", "note": "1s of O in H2O2, bonded to H and O, and to Si of the surface; its sort is unchecked against measurements", "r²SCAN": 533.64, "RPBE": 533.49, "PBEsol": 533.61}, {"member": "O2", "note": "1s of O in O2, bonded to O, and to Si of the surface; its sort is unchecked against measurements", "r²SCAN": 530.87, "RPBE": 530.82, "PBEsol": 530.97}, {"member": "O3", "note": "1s of O in O3, bonded to O, and to Si of the surface; its sort is unchecked against measurements", "r²SCAN": 531.35, "RPBE": 531.27, "PBEsol": 531.4}, {"member": "N2O", "note": "1s of O in N2O, bonded to N, and to Si of the surface; its sort is unchecked against measurements", "r²SCAN": 531.06, "RPBE": 531.06, "PBEsol": 531.24}, {"member": "CO2", "note": "1s of O in CO2, bonded to C, and to Si of the surface; its sort is unchecked against measurements", "r²SCAN": 531.36, "RPBE": 531.33, "PBEsol": 531.48}], "agreement": {"margin": 0.1, "all methods": {"on_each_member's_sign": {"agree": 6, "disagree": 0}, "on_each_pair's_order": {"agree": 14, "disagree": 0, "too_close_to_tell": 1}}, "RPBE against r²SCAN": {"on_each_member's_sign": {"agree": 6, "disagree": 0}, "on_each_pair's_order": {"agree": 14, "disagree": 0, "too_close_to_tell": 1}, "mean_difference": -0.07, "mean_absolute_difference_as_percent_of_the_mean_size": 0.0, "mean_absolute_difference_in_changes_between_members_as_percent_of_their_mean_size": 4.1}, "PBEsol against r²SCAN": {"on_each_member's_sign": {"agree": 6, "disagree": 0}, "on_each_pair's_order": {"agree": 14, "disagree": 0, "too_close_to_tell": 1}, "mean_difference": 0.055, "mean_absolute_difference_as_percent_of_the_mean_size": 0.0, "mean_absolute_difference_in_changes_between_members_as_percent_of_their_mean_size": 7.5}}}, {"quantity": "shift of the named atom's line from the free molecule's, in eV", "methods_and_checks": ["Plane-wave PAW DFT in VASP 6.6.1, as the difference of total energies with and without a core hole, corrected on a surface for the hole's periodic images. Each functional takes the same structure, which r²SCAN+rVV10 in our DFT code relaxed, mostly from a learned potential's proposal. Each element's binding energies are tied to one measured line, so the functionals' agreement on their size shows little, and it's their changes between members that test them. The runs have a frozen core, and on our test molecules r²SCAN's 2p shifts of Al, Si, P and S were on average 6 to 7% larger than all-electron PySCF's, by up to 0.6 eV, and some metals' were off by as large a share or more. A small shift whose initial- and final-state parts nearly cancel can be off by a larger one. A member with unlike atoms of an element gives the sort that its note names. Unless the quantity names an element, that atom can be of another element from one member to the next, as the one that binds comes first. Outside metals each face has its own zero, its vacuum level, so a change of binding energy between faces includes that of their potentials, and spectra wouldn't show it as it stands. Members can differ in their site and coverage, and their own records have the known errors."], "members": [{"member": "H2O", "note": "1s of O in H2O, bonded to 2 H, and to Si of the surface; counted from free H2O's O bonded to 2 H; its sort is unchecked against measurements", "r²SCAN": -0.91, "RPBE": -1.21, "PBEsol": -0.99}, {"member": "H2O2", "note": "1s of O in H2O2, bonded to H and O, and to Si of the surface; counted from free H2O2's O bonded to H and O; its sort is unchecked against measurements", "r²SCAN": -2.52, "RPBE": -2.82, "PBEsol": -2.63}, {"member": "O3", "note": "1s of O in O3, bonded to O, and to Si of the surface; counted from free O3's O bonded to O; its sort is unchecked against measurements", "r²SCAN": -5.68, "RPBE": -5.77, "PBEsol": -5.64}, {"member": "N2O", "note": "1s of O in N2O, bonded to N, and to Si of the surface; counted from free N2O's O bonded to N; its sort is unchecked against measurements", "r²SCAN": -6.02, "RPBE": -6.04, "PBEsol": -5.85}, {"member": "CO2", "note": "1s of O in CO2, bonded to C, and to Si of the surface; counted from free CO2's O bonded to C; its sort is unchecked against measurements", "r²SCAN": -5.37, "RPBE": -5.39, "PBEsol": -5.21}], "agreement": {"margin": 0.1, "all methods": {"on_each_member's_sign": {"agree": 5, "disagree": 0}, "on_each_pair's_order": {"agree": 10, "disagree": 0}}, "RPBE against r²SCAN": {"on_each_member's_sign": {"agree": 5, "disagree": 0}, "on_each_pair's_order": {"agree": 10, "disagree": 0}, "mean_difference": -0.146, "mean_absolute_difference_as_percent_of_the_mean_size": 3.6, "mean_absolute_difference_in_changes_between_members_as_percent_of_their_mean_size": 6.3}, "PBEsol against r²SCAN": {"on_each_member's_sign": {"agree": 5, "disagree": 0}, "on_each_pair's_order": {"agree": 10, "disagree": 0}, "mean_difference": 0.036, "mean_absolute_difference_as_percent_of_the_mean_size": 2.7, "mean_absolute_difference_in_changes_between_members_as_percent_of_their_mean_size": 6.0}}}, {"quantity": "shift from the substrate's own line, of a surface atom that the species has changed, in eV", "methods_and_checks": ["Plane-wave PAW DFT in VASP 6.6.1, as the difference of total energies with and without a core hole, corrected on a surface for the hole's periodic images. Each functional takes the same structure, which r²SCAN+rVV10 in our DFT code relaxed, mostly from a learned potential's proposal. Each element's binding energies are tied to one measured line, so the functionals' agreement on their size shows little, and it's their changes between members that test them. The runs have a frozen core, and on our test molecules r²SCAN's 2p shifts of Al, Si, P and S were on average 6 to 7% larger than all-electron PySCF's, by up to 0.6 eV, and some metals' were off by as large a share or more. A small shift whose initial- and final-state parts nearly cancel can be off by a larger one. A member with unlike atoms of an element gives the sort that its note names. Unless the quantity names an element, that atom can be of another element from one member to the next, as the one that binds comes first. Outside metals each face has its own zero, its vacuum level, so a change of binding energy between faces includes that of their potentials, and spectra wouldn't show it as it stands. Members can differ in their site and coverage, and their own records have the known errors."], "members": [{"member": "H2O", "note": "2p3/2 of surface Si bonded to 4 Ni and Si, and to O of the species; its sort is unchecked against measurements", "r²SCAN": 0.5, "RPBE": 0.43, "PBEsol": 0.44}, {"member": "H2O2", "note": "2p3/2 of surface Si bonded to 4 Ni and Si, and to O of the species; its sort is unchecked against measurements", "r²SCAN": 0.42, "RPBE": 0.36, "PBEsol": 0.37}, {"member": "O2", "note": "2p3/2 of surface Si bonded to 4 Ni and Si, and to O of the species; its sort is unchecked against measurements", "r²SCAN": 0.12, "RPBE": 0.06, "PBEsol": 0.06}, {"member": "O3", "note": "2p3/2 of surface Si bonded to 4 Ni and Si, and to O of the species; its sort is unchecked against measurements", "r²SCAN": 0.12, "RPBE": 0.07, "PBEsol": 0.08}, {"member": "N2O", "note": "2p3/2 of surface Ni bonded to 4 Si, and to N of the species; its sort is unchecked against measurements", "r²SCAN": -0.78, "RPBE": -0.75, "PBEsol": -0.74}, {"member": "CO2", "note": "2p3/2 of surface Si bonded to 4 Ni and Si, and to O of the species; its sort is unchecked against measurements", "r²SCAN": 0.34, "RPBE": 0.28, "PBEsol": 0.29}], "agreement": {"margin": 0.1, "all methods": {"on_each_member's_sign": {"agree": 4, "disagree": 0, "too_close_to_tell": 2}, "on_each_pair's_order": {"agree": 12, "disagree": 0, "too_close_to_tell": 3}}, "RPBE against r²SCAN": {"on_each_member's_sign": {"agree": 4, "disagree": 0, "too_close_to_tell": 2}, "on_each_pair's_order": {"agree": 12, "disagree": 0, "too_close_to_tell": 3}, "mean_difference": -0.045, "mean_absolute_difference_as_percent_of_the_mean_size": 14.5, "mean_absolute_difference_in_changes_between_members_as_percent_of_their_mean_size": 7.0}, "PBEsol against r²SCAN": {"on_each_member's_sign": {"agree": 4, "disagree": 0, "too_close_to_tell": 2}, "on_each_pair's_order": {"agree": 12, "disagree": 0, "too_close_to_tell": 3}, "mean_difference": -0.0367, "mean_absolute_difference_as_percent_of_the_mean_size": 13.2, "mean_absolute_difference_in_changes_between_members_as_percent_of_their_mean_size": 7.4}}}]}